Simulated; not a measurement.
{"material": "Li3In2", "space_group": "R-3m (166)", "method": "Plane-wave PAW DFT in our DFT code, on a perfect, fully ordered crystal, which may really be disordered, or stable only at another pressure or temperature. The main method, r²SCAN, relaxed it at 0 K within its space group, and searched its primitive cell for a lower electronic or magnetic state. Its Fermi surface is in r²SCAN, PBEsol, LAK (the meta-GGA of Lebeda, Aschebrock and Kümmel), HSE06 and r²SCAN with spin–orbit coupling, all from that structure and any moments, with no further search. Spin–orbit coupling is left out unless it's named. The interpolated bands were cut into sheets at a row of energies, for a thermal mean at 295 K, and Chambers's formula was summed over the electrons' semiclassical orbits on them, without magnetic breakdown. Except in any section on phonons, the scattering isn't calculated. Every state is assumed to have either the same mean free path λ or the same relaxation time, whose size then cancels from the weak-field Hall coefficient.", "definitions": "The Hall tensor R is that of E = (R B) × J, and is negative for electrons. Its mean is a third of its trace. The Hall density is 1/|eR|, from that mean, and counts the carriers only for a single round pocket. ρλ is the resistivity times an equal path, and its mean is that of the mean conductivity. The Hall mobility is the size of the mean R over the mean resistivity, so in an anisotropic metal it mixes directions. It's left out where the anisotropy is extreme, or puts it above the mobility for every choice of axes. The ballistic conductance is per area of the named plane. x lies along a, y in the plane of a and b, and z at right angles to both.", "tests": "Our tests, as shares of a Hall tensor's largest component (or of 0.5e-10 m³/C, if that is more), for assumed scattering: in the main method, finer meshes and sheets moved about 4,000 metals' tensors at 0 K by a median 0.3%, about one in 100 by over 10%, and the worst by 56%. Our own sum over the triangles stands in for the orbits where the usual sheets failed, where ρλ differs over tenfold between directions, or where the tensors at 0 and 295 K lie very far apart. In PBEsol, VASP with BoltzTraP2 repeated 131 cells of up to 8 atoms within a median 2.5% for equal paths and 5% for equal times, though a tenth were over about 20% off, and the worst 73%. The finer settings moved the mean transverse magnetoresistance at 100 T nm by a median 0.3% of itself and up to 20%, where it's over 0.001%. HSE06's k-mesh is twice as coarse as the others', and neither it nor the phonons' meshes were tested.", "lab_check": "Our Hall coefficients missed their lab check, which was fixed beforehand for equal paths. In 15 nonmagnetic compounds at room temperature, two of them silicides and none an aluminide, the main method's differed from the measured ones by a median 59%, with one sign wrong, and 5 of 14 elements' signs were wrong too. For equal times the compounds' differed by 57%, with no sign wrong. With the phonons' own scattering they differed by 39%, with no sign wrong, in the 14 that gave a value. Most of the measurements are of films or were read off figures, and three doubtful ones were left out. Other studies of three of our worst misses, which we looked for only afterwards, differ from those used by up to tenfold and lie nearer to ours, so these figures may overstate our errors up to twofold.", "series": ["The In–Li system: Hall coefficients", "Crystals in R-3m with 1+2 Li and 2 X in the primitive cell: Hall coefficients"], "with_the_phonons'_scattering": "Its phonons weren't calculated, so its stability is unchecked too.", "Hall_coefficient_at_295_K_for_assumed_scattering_1e-10_m3_C": {"r²SCAN": {"equal_mean_free_paths": {"field along a": 2.57, "field along c": 5.6, "mean": 3.58}, "equal_relaxation_times": {"field along a": 1.84, "field along c": 5.08, "mean": 2.92}}, "PBEsol": {"equal_mean_free_paths": {"field along a": 2.54, "field along c": 5.39, "mean": 3.49}, "equal_relaxation_times": {"field along a": 1.81, "field along c": 5.59, "mean": 3.07}}, "LAK": {"equal_mean_free_paths": {"field along a": 2.63, "field along c": 5.7, "mean": 3.65}, "equal_relaxation_times": {"field along a": 1.92, "field along c": 4.86, "mean": 2.9}}, "HSE06": {"equal_mean_free_paths": {"field along a": 2.59, "field along c": 5.65, "mean": 3.61}, "equal_relaxation_times": {"field along a": 1.89, "field along c": 5.0, "mean": 2.92}}, "r²SCAN with spin–orbit coupling": {"equal_mean_free_paths": {"field along a": 2.61, "field along c": 5.62, "mean": 3.61}, "equal_relaxation_times": {"field along a": 1.73, "field along c": 4.84, "mean": 2.77}}}, "its_mean_for_equal_paths": {"sign": "All 5 methods with a value have it positive, though they share that assumption.", "range_across_methods_1e-10_m3_C": 0.16, "as_percent_of_their_mean_size": 4.5}, "from_that_mean": {"r²SCAN": {"sign": "as of holes", "Hall_density_1e22_per_cm3": 1.74, "Hall_density_per_atom": 0.33, "Hall_mobility_for_each_nm_of_path_cm2_V_s": 2.09}, "PBEsol": {"sign": "as of holes", "Hall_density_1e22_per_cm3": 1.79, "Hall_density_per_atom": 0.338, "Hall_mobility_for_each_nm_of_path_cm2_V_s": 2.05}, "LAK": {"sign": "as of holes", "Hall_density_1e22_per_cm3": 1.71, "Hall_density_per_atom": 0.324, "Hall_mobility_for_each_nm_of_path_cm2_V_s": 2.13}, "HSE06": {"sign": "as of holes", "Hall_density_1e22_per_cm3": 1.73, "Hall_density_per_atom": 0.327, "Hall_mobility_for_each_nm_of_path_cm2_V_s": 2.1}, "r²SCAN with spin–orbit coupling": {"sign": "as of holes", "Hall_density_1e22_per_cm3": 1.73, "Hall_density_per_atom": 0.327, "Hall_mobility_for_each_nm_of_path_cm2_V_s": 2.07}}, "by_band_in_r²SCAN_for_equal_paths": {"about": "The bands near the Fermi level, upwards in energy, but for those with next to no part. Two that a screw axis sticks together on a face of the zone count as one.", "bands": [{"percent_of_the_conductivity": 7.2, "part_of_the_mean_Hall_coefficient_1e-10_m3_C": 1.02}, {"percent_of_the_conductivity": 21.5, "part_of_the_mean_Hall_coefficient_1e-10_m3_C": 1.51}, {"percent_of_the_conductivity": 71.4, "part_of_the_mean_Hall_coefficient_1e-10_m3_C": 1.05}]}, "magnetoresistance": {"about": "The rise of the resistivity in a field, in % and to no finer than 0.001, for equal paths. It depends only on the field times the path. A mean is over fields and currents along x, y and z. These values have no lab check.", "transverse_mean": {"r²SCAN": {"100 T nm": 0.82, "1000 T nm": 21.0}, "PBEsol": {"100 T nm": 0.84, "1000 T nm": 22.0}, "LAK": {"100 T nm": 0.82, "1000 T nm": 21.0}, "HSE06": {"100 T nm": 0.82, "1000 T nm": 21.0}, "r²SCAN with spin–orbit coupling": {"100 T nm": 0.64, "1000 T nm": 21.0}}, "longitudinal_mean": {"r²SCAN": {"100 T nm": 0.38, "1000 T nm": 16.0}, "PBEsol": {"100 T nm": 0.39, "1000 T nm": 16.0}, "LAK": {"100 T nm": 0.39, "1000 T nm": 16.0}, "HSE06": {"100 T nm": 0.38, "1000 T nm": 16.0}, "r²SCAN with spin–orbit coupling": {"100 T nm": 0.32, "1000 T nm": 16.0}}, "in_r²SCAN_at_100_T_nm": {"field along x": {"current along x": 0.34, "current along y": 0.53, "current along z": 0.87}, "field along y": {"current along x": 0.53, "current along y": 0.33, "current along z": 0.86}, "field along z": {"current along x": 1.1, "current along y": 1.1, "current along z": 0.48}}}, "Fermi_surface": {"r²SCAN": {"rho_lambda_1e-16_ohm_m2": {"along a": 15.5, "along c": 21.9, "mean": 17.1}, "mean_speed_1e5_m_s": 10.5, "ballistic_conductance_1e15_S_m2": {"(0001)": 0.371, "(10-10)": 0.462, "(11-20)": 0.464, "(10-11)": 0.445}}, "PBEsol": {"rho_lambda_1e-16_ohm_m2": {"along a": 15.3, "along c": 21.8, "mean": 17.0}, "mean_speed_1e5_m_s": 9.94, "ballistic_conductance_1e15_S_m2": {"(0001)": 0.374, "(10-10)": 0.466, "(11-20)": 0.47, "(10-11)": 0.451}}, "LAK": {"rho_lambda_1e-16_ohm_m2": {"along a": 15.6, "along c": 21.7, "mean": 17.2}, "mean_speed_1e5_m_s": 10.9, "ballistic_conductance_1e15_S_m2": {"(0001)": 0.373, "(10-10)": 0.461, "(11-20)": 0.462, "(10-11)": 0.443}}, "HSE06": {"rho_lambda_1e-16_ohm_m2": {"along a": 15.5, "along c": 21.9, "mean": 17.2}, "mean_speed_1e5_m_s": 11.3, "ballistic_conductance_1e15_S_m2": {"(0001)": 0.371, "(10-10)": 0.462, "(11-20)": 0.463, "(10-11)": 0.444}}, "r²SCAN with spin–orbit coupling": {"rho_lambda_1e-16_ohm_m2": {"along a": 15.7, "along c": 22.3, "mean": 17.4}, "mean_speed_1e5_m_s": 10.3, "ballistic_conductance_1e15_S_m2": {"(0001)": 0.367, "(10-10)": 0.456, "(11-20)": 0.457, "(10-11)": 0.437}}}, "at_0_K": {"Hall_coefficient_1e-10_m3_C": {"r²SCAN": {"equal_mean_free_paths": {"field along a": 2.56, "field along c": 5.6, "mean": 3.58}, "equal_relaxation_times": {"field along a": 1.84, "field along c": 5.06, "mean": 2.91}}}, "largest_change_of_a_component_with_finer_meshes_and_sheets_in_r²SCAN": {"equal_mean_free_paths": {"1e-10_m3_C": 0.006, "percent_of_the_largest_component": 0.1}, "equal_relaxation_times": {"1e-10_m3_C": 0.007, "percent_of_the_largest_component": 0.1}}}, "copper_calculated_likewise": {"Hall_coefficient_at_295_K_1e-10_m3_C": {"with_the_phonons'_scattering": {"r²SCAN": -0.399, "PBEsol": -0.389, "RPBE": -0.477}, "equal_mean_free_paths": {"r²SCAN": -0.357, "PBEsol": -0.358, "LAK": -0.35, "HSE06": -0.375}, "equal_relaxation_times": {"r²SCAN": -0.452, "PBEsol": -0.453, "LAK": -0.444, "HSE06": -0.472}}, "transverse_magnetoresistance_at_100_T_nm_percent": {"r²SCAN": 0.027, "PBEsol": 0.027, "LAK": 0.027, "HSE06": 0.028}}, "structure_in_r²SCAN": {"conventional_cell": {"lengths_A": [4.7328, 4.7328, 14.6484], "angles_deg": [90.0, 90.0, 120.0]}, "primitive_vectors_A": [[2.3664, 1.3662, 4.8828], [-2.3664, 1.3662, 4.8828], [0.0, -2.7325, 4.8828]], "fractional_sites": [["Li", 0.0, 0.0, 0.0], ["Li", 0.4037, 0.4037, 0.4037], ["Li", 0.5963, 0.5963, 0.5963], ["In", 0.2066, 0.2066, 0.2066], ["In", 0.7934, 0.7934, 0.7934]]}, "run_times": ["r²SCAN relaxation of the crystal, with a search for lower electronic states, in our DFT code (5 atoms): 98 s on 32 vCPUs (Intel Xeon).", "r²SCAN Fermi sheets at 295 K, with their orbits in a magnetic field, in our DFT code (5 atoms): 92 s on 16 vCPUs (AMD EPYC).", "r²SCAN Fermi sheets at 0 K, with their orbits in a magnetic field, in our DFT code, 2 runs (5 atoms): 18 to 64 s each on 16 vCPUs (Intel Xeon).", "PBEsol Fermi sheets at 295 K, with their orbits in a magnetic field, in our DFT code (5 atoms): 71 s on 16 vCPUs (Intel Xeon).", "LAK Fermi sheets at 295 K, with their orbits in a magnetic field, in our DFT code (5 atoms): 138 s on 16 vCPUs (Intel Xeon).", "HSE06 Fermi sheets at 295 K, with their orbits in a magnetic field, in our DFT code (5 atoms): 153 s on 16 vCPUs (Intel Xeon).", "r²SCAN with spin–orbit coupling Fermi sheets at 295 K, with their orbits in a magnetic field, in our DFT code (5 atoms): 84 s on 16 vCPUs (AMD EPYC)."]}